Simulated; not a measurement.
{"formula": "KLiS", "space_group": "P4/nmm", "property": "Bader charges", "method": {"name": "r²SCAN, with Bader's analysis of the density", "program": "our DFT code", "known_error": "In our tests on over 100 crystals, our DFT code's and VASP's mean charges of an element differed by 0.01 e in the median, and by about 0.3 e at most, in perchlorates, where our DFT code's match a calculation with all the electrons."}, "notes": ["A Bader charge is not an oxidation state: in a salt it's usually smaller, and in an alloy it also counts how the atoms share the space.", "Our own script averages the atoms' charges, and gives any maximum of the density on a bond between two like atoms of a non-metal or metalloid to those atoms.", "The remaining notes are on the crystal's structure and ground state.", "The gap in r²SCAN is typically 20 to 30% too narrow, by our tests."], "caution": "The crystal's structure or ground state is in some doubt; see the notes after the results.", "structure": {"origin_choice": 2, "cell": {"a": 4.309, "c": 6.956}, "sites": [["K", "2c", 0.25, 0.25, 0.3404], ["Li", "2a", 0.75, 0.25, 0], ["S", "2c", 0.25, 0.25, 0.8121]], "relaxed_in": "r²SCAN", "starting_structure": "a calculated one from the Materials Project"}, "values": {"mean_charges_e": {"K": 0.78, "Li": 0.88, "S": -1.66}, "mean_basin_volumes_Å3": {"K": 21.7, "Li": 3.6, "S": 39.3}}, "ground_state": {"method": "r²SCAN", "program": "our DFT code", "energy_above_hull_meV_per_atom": 0, "magnetic_order": "none"}, "notes_on_the_results": {"notes": ["The remaining notes are on the crystal's structure and ground state.", "Learned potentials relaxed some other structures of this formula and put them higher, and DFT didn't calculate them, so one may still be lower."]}, "run_times": {"this_property": ["Our DFT code, r²SCAN single point with Bader charges (6 atoms, 294 k-points): 3 s on 4 vCPUs (AMD EPYC)."]}}